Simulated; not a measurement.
{"formula": "KSrNpCl6", "space_group": "P-31c", "property": "electric field gradients and quadrupole couplings", "method": {"name": "r²SCAN+U (U = 1 eV on Np)", "program": "dft", "known_error": "In our tests on 74 crystals, none a known magnet or with a U, 83 quadrupole couplings lay typically 10% from the measured ones, but small ones can be far off, and in four salts with nearly degenerate d orbitals Fe's Mössbauer splittings were mostly 1.6 to 3 times too large."}, "notes": ["The gradients are for atoms at rest. Vzz is the tensor's principal value of largest size. A coupling is the size of eQVzz/h, for the isotope's tabulated quadrupole moment Q (Stone, IAEA, INDC(NDS)-0833, 2021).", "Spin–orbit coupling is left out, which can move the gradients at and beside Np. In our tests it moved some heavy elements' by next to nothing, and Bi's in Bi₂Se₃ by over half.", "The gradients are those of the magnetic state, whose order, uneven filling of the orbitals or slight distortion can give a site a gradient or an asymmetry that the structure's symmetry forbids. Where it makes a site's atoms differ, the largest is given. An NQR line leaves out the hyperfine field of that order, which would split it.", "The remaining notes are on the crystal's structure and ground state.", "The ground state's moments on neptunium are the spins alone, without the orbital moments that spin–orbit coupling brings. The real moments on neptunium, and their order, may be quite different, or they may vanish.", "With spin–orbit coupling a gap in r²SCAN+U is usually too narrow, so it needn't be nearer the real one than the gap without.", "r²SCAN+U can choose the wrong magnetic order, or give one to a crystal that really has none."], "caution": "The crystal's structure or ground state is in some doubt; see the notes after the results.", "structure": {"cell": {"a": 7.483, "c": 12.737}, "sites": [["K", "2b", 0, 0, 0], ["Sr", "2c", "1/3", "2/3", 0.25], ["Np", "2d", "2/3", "1/3", 0.25], ["Cl", "12i", 0.0131, 0.365, 0.633]], "relaxed_in": "r²SCAN+U (U = 1 eV on Np)", "starting_structure": "a calculated one from the Alexandria database"}, "values": {"sites": {"K": {"Vzz_1e21_V_per_m2": 0.35, "asymmetry": 0.0, "isotope": "39K", "quadrupole_coupling_size_MHz": 0.509, "highest_NQR_line_MHz": 0.255}, "Sr": {"Vzz_1e21_V_per_m2": 2.82, "asymmetry": 0.0, "isotope": "87Sr", "quadrupole_coupling_size_MHz": 20.8, "highest_NQR_line_MHz": 3.46}, "Np": {"Vzz_1e21_V_per_m2": null}, "Cl": {"Vzz_1e21_V_per_m2": -3.02, "asymmetry": 0.73, "Vzz_axis": "at 87° to its shortest bond (to Np)", "isotope": "35Cl", "quadrupole_coupling_size_MHz": 5.96, "highest_NQR_line_MHz": 3.24}}}, "ground_state": {"method": "r²SCAN+U", "program": "dft", "energy_above_hull_meV_per_atom": 63, "magnetic_order": "ferromagnetic", "kind_of_order_is_decided_in_this_method": false}, "notes_on_the_results": {"notes": ["In 10²¹ V/m², Vzz comes out as +15.6 (asymmetry 0.00) at Np. That isn't given as a value, since the f shell may be partly filled, and this calculation can't be relied on for which of its orbitals are filled.", "By Löwdin's projections, Cl's p orbital along the axis of Vzz holds 1.88 electrons, and the two across it 1.82 each on average. These counts move charge from anions to cations, so they compare only between sites with like neighbours, and to about 0.03 electron. In our tests an imbalance of under 0.2 electron followed the gradient poorly.", "The remaining notes are on the crystal's structure and ground state.", "The magnetic order is undecided, since the lowest states are too close to rank with confidence. The spins lie 7.5 Å or more apart and hardly couple, so they would be paramagnetic at all but the lowest temperatures.", "The electrons with a U may settle in several states, and this is the lowest that a search found in this cell."]}, "run_times": {"this_property": ["r²SCAN+U single point with electric field gradients (18 atoms, 75 k-points, spin-polarised): 24 s on 16 vCPUs (Intel Xeon).", "r²SCAN+U single point (18 atoms, 75 k-points, spin-polarised): 32 s on 16 vCPUs (Intel Xeon).", "Together these used 15 vCPU-minutes."]}}